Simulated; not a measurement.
{"formula": "La4PdIn3", "space_group": "P4/mmm", "property": "plasma frequency and Fermi velocity", "method": {"name": "r²SCAN", "program": "The DFT code and BoltzTraP2 26.3.1", "known_error": "In our tests on 28 metals, its plasma frequencies missed the measured ones by 13% in the median and were mostly too high, most of all in the magnets Fe and FeSn, at 1.7 and 2.6 times the measured."}, "notes": ["BoltzTraP2 interpolated the bands from 1512 irreducible k-points. The sums over the Fermi surface are at 300 K, without spin–orbit coupling. The plasma frequency is Drude's, unscreened. All electrons are taken to have one mean free path λ, which isn't calculated. Correlations that make electrons heavier are left out."], "values": {"plasma_frequency_eV": 3.51, "rms_fermi_velocity_1e5_m_per_s": 4.34, "resistivity_times_mean_free_path_1e-16_ohm_m2": 20.0, "lowest_plasma_frequency_eV": 3.02, "highest_plasma_frequency_eV": 3.73, "resistivity_times_mean_free_path_along_best_axis_1e-16_ohm_m2": 17.1, "resistivity_times_mean_free_path_along_worst_axis_1e-16_ohm_m2": 30.2}, "structure": {"cell": {"a": 3.699, "c": 17.102}, "sites": [["La", "2g", 0, 0, 0.1044], ["La", "2g", 0, 0, 0.3682], ["Pd", "1c", 0.5, 0.5, 0], ["In", "1d", 0.5, 0.5, 0.5], ["In", "2h", 0.5, 0.5, 0.2373]], "relaxed_in": "r²SCAN", "starting_structure": "a calculated one from the Alexandria database"}, "ground_state": {"method": "r²SCAN", "program": "dft", "energy_above_hull_meV_per_atom": 54, "magnetic_order": "none"}, "notes_on_the_results": {"notes": ["The plasma frequency is 3.73 eV in the ab plane and 3.02 along c, with a root mean square of 3.51. On their own k-mesh, these sums have 0.73 states per eV and atom at the Fermi level.", "The resistivity times λ is 17.1 × 10⁻¹⁶ Ω m² in the ab plane and 30.2 along c, with a harmonic mean of 20.0."]}, "run_times": {"this_property": ["r²SCAN single point with band energies (8 atoms, 256 k-points, bands at 45 k-points): 22 s on 4 vCPUs (AMD EPYC).", "r²SCAN single point with band energies, 8 runs (8 atoms, 256 k-points): from 9 s (bands at 242 k-points) to 35 s (bands at 1,512 k-points) on 16 vCPUs (AMD EPYC), summing to 2.4 min.", "BoltzTraP2, band interpolation and Boltzmann transport, 5 runs (8 atoms, 8 bands): from 4 s (45 irreducible k-points) to 31 s (1,512 irreducible k-points) on 4 vCPUs (AMD EPYC), summing to 59 s.", "Together these used 44 vCPU-minutes."]}}